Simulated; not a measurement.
{"formula": "Mg2Pd8Sn", "space_group": "C2/m", "property": "optical response and colour of a metal", "method": {"name": "r²SCAN", "program": "dft", "known_error": "In our tests on 21 metals, its reflectance near 633 nm missed the measured one by 4 percentage points in the median, but by 19 to 28 in copper, TiN and AuAl₂, and in an earlier test by 38 in VN."}, "notes": ["The spectrum is that of independent particles, without local fields or spin–orbit coupling. The free electrons' damping isn't calculated, but taken as 0.1 eV. The transitions between bands are smeared by 0.1 eV, and their lifetimes, which would smooth peaks and dips, are left out.", "A reflectance is a flat surface's at normal incidence, and the colour is that of its mirror reflection in daylight. They and ε are means over polarisations. The film is free-standing and has that mean ε, and the sunlight is AM1.5G. The sphere is far smaller than the wavelength, and a value for a range is a mean over photon energy.", "The lowest plasmon is taken as the first energy at which ε₁ rises through zero with an ε₂ under 2, or under 5 if that zero is sharp."], "values": {"unscreened_plasma_energy_of_free_electrons_eV": 4.39, "least_unscreened_plasma_energy_over_polarisations_eV": 3.64, "polarisation_of_plasmon_and_onset": "in the direction in which the crystal conducts best", "lowest_plasmon_eV": null, "interband_onset_eV": null, "reflectance_percent": {"450 nm": 54, "550 nm": 59, "633 nm": 61, "650 nm": 62}, "permittivity_at_633_nm": {"ε1": -7.5, "ε2": 18}, "interband_ε2": {"0.5 eV": 74, "0.75 eV": 47, "1 eV": 35, "1.25 eV": 26, "1.5 eV": 24, "2 eV": 17, "3 eV": 9.9, "5 eV": 5.6}, "plasmonic_quality_−ε1/ε2_at_633_nm": 0.42, "colour_CIELAB": {"L*": 81, "a*": 0, "b*": 4, "C*": 4}, "sunlight_absorbed_by_an_opaque_piece_percent": 36, "daylight_through_a_10_nm_film_percent": 27, "width_of_hyperbolic_range_eV": 0.0, "absorption_of_a_small_sphere_in_water_um2_per_um3": {"400 to 700 nm": 20, "700 to 1350 nm": 5.1}, "mean_interband_ε2_from_800_to_2500_nm": 38}, "structure": {"cell": {"a": 14.115, "b": 4.081, "c": 6.163, "beta": 105.18}, "sites": [["Mg", "4i", 0.2788, 0, 0.3472], ["Pd", "4i", 0.095, 0, 0.458], ["Pd", "4i", 0.1785, 0, 0.9144], ["Pd", "4i", 0.3545, 0, 0.8038], ["Pd", "4i", 0.4587, 0, 0.2716], ["Sn", "2a", 0, 0, 0]], "relaxed_in": "r²SCAN", "starting_structure": "a calculated one from the Alexandria database"}, "ground_state": {"method": "r²SCAN", "program": "dft", "energy_above_hull_meV_per_atom": 21, "magnetic_order": "none"}, "notes_on_the_results": {"notes": ["The free electrons' plasma energy is 4.39 eV (4.9 at 28° from c, 4.5 at 44° from a and 3.6 along b). The plasmon is given for light polarised in the direction in which the crystal conducts best. That polarisation's ε₁ first rises through zero at 7.08 eV, but with an ε₂ of 3.1 that is too damped to count as a plasmon. With such a loss a zero counts only if its width is under a fifth of its energy, and this one's width is more than that energy. That polarisation has no plasmon up to 24 eV.", "For light polarised in the direction in which the crystal conducts best, the ε₂ of the transitions between bands is already over 1 at 0.3 eV, the lowest energy that is looked at, so no onset is given.", "At 633 nm, depending on the polarisation, the reflectance runs from 60 to 63%, a contrast of 3 points.", "The absorption of a small sphere of it in water has no strong, clear peak between 0.5 and 5 eV, but rises to 77 μm² per μm³ by 5 eV. The sphere's plasmon needs ε₁ near −3.5 and a small ε₂.", "From 7.04 eV to 7.25 eV, ε₁ is negative for one polarisation and positive for another. But to count as hyperbolic it has to be larger in size than ε₂ in both, and no such range is 0.05 eV wide. Within that stretch it comes nearest at 7.11 eV, where ε is −0.08 + 3.0i at 47° from c and 0.08 + 2.9i along b."]}, "run_times": {"this_property": ["r²SCAN single point with independent-particle optics (11 atoms, 392 k-points, 196-point k-mesh for the optics, 182 bands, k·p interpolation between the k-points): 62 s on 16 vCPUs (AMD EPYC)."]}}